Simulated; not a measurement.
{"formula": "LiIn2SnBr5", "space_group": "Cmc2_1", "property": "relaxed structure and formation energy", "method": {"name": "r²SCAN+rVV10", "program": "dft"}, "notes": ["A learned potential took the relaxation's first steps, and DFT finished it. No distortion of lower symmetry was looked for, except any that an order of spins or orbitals brings, so the crystal may be unstable against one.", "The values with spin–orbit coupling rest on a further run, with no atom moved. All the others leave it out.", "The hull is built from a list of measured and predicted phases of these elements, in the same method. Most of those were relaxed by a learned potential and then loosely by DFT, which in a few left the potential's cell as it was.", "A label such as In1 counts that element's sites, in the structure's order.", "The formation energy is relative to bcc Li, fcc In, grey Sn and solid Br₂.", "Our list of phases has no other structure of this formula, so none was compared.", "The gap of a halide in r²SCAN+rVV10 is typically 25 to 35% too narrow, by our tests."], "caution": "Some of these results are doubtful; see the notes after them.", "structure": {"cell": {"a": 4.384, "b": 18.796, "c": 13.323}, "sites": [["Li", "4a", 0, 0.0397, 0], ["In", "4a", 0, 0.3731, 0.0802], ["In", "4a", 0, 0.4026, 0.7324], ["Sn", "4a", 0, 0.3111, 0.369], ["Br", "4a", 0, 0.017, 0.6694], ["Br", "4a", 0, 0.1673, 0.404], ["Br", "4a", 0, 0.1751, 0.0236], ["Br", "4a", 0, 0.2202, 0.7254], ["Br", "4a", 0, 0.4931, 0.42]], "relaxed_in": "r²SCAN+rVV10", "before_relaxation": {"source": "a calculated one from the Alexandria database", "space_group": "Cmc2_1", "cell": {"a": 4.392, "b": 19.133, "c": 14.289}, "sites": [["Li", "4a", 0, 0.0538, 0], ["In", "4a", 0, 0.3715, 0.1102], ["In", "4a", 0, 0.4102, 0.7657], ["Sn", "4a", 0, 0.2946, 0.4016], ["Br", "4a", 0, 0.0067, 0.6561], ["Br", "4a", 0, 0.1433, 0.4313], ["Br", "4a", 0, 0.1862, 0.0451], ["Br", "4a", 0, 0.2156, 0.7574], ["Br", "4a", 0, 0.4578, 0.4073]]}}, "values": {"formation_energy_eV_per_atom": -0.967, "energy_above_hull_meV_per_atom": 32, "cohesive_energy_eV_per_atom": 2.94, "band_gap_eV": 1.85, "gap_is_direct": false, "least_direct_gap_eV": 1.96, "density_g_per_cm3": 4.57, "volume_Å3_per_atom": 30.5, "magnetic_order": "none", "formation_energy_with_spin_orbit_eV_per_atom": -0.958, "band_gap_with_spin_orbit_eV": 1.81, "least_direct_gap_with_spin_orbit_eV": 1.92, "dimensions_of_bonding": 3, "is_polar": true, "nearest_neighbours_Å": {"Li–Br": 2.5, "Sn–Br": 2.74, "In–Br": 3.18}, "neighbours": {"Li": "4 Br (1 at 2.50, 2 at 2.51 and 1 at 2.56 Å) [LiBr₄ tetrahedron, angles 106 to 121°]", "In1": "8 Br at 3.24 to 3.80 Å", "In2": "6 Br (3 at 3.18 and 3 at 3.43 Å) [2 more Br at 3.83 Å]", "Sn": "6 Br (5 at 2.74 to 3.02 and 1 at 3.49 Å)", "Br1": "1 Li at 2.50 Å and 4 In (2 at 3.18 and 2 at 3.24 Å)", "Br2": "1 Sn at 2.74 Å and 4 In (2 at 3.30 and 2 at 3.43 Å)", "Br3": "1 Li at 2.56 Å, 2 Sn at 3.02 Å and 3 In (1 at 3.80 and 2 at 3.83 Å)", "Br4": "2 Sn at 2.97 Å (95° apart) and 3 In (2 at 3.41 and 1 at 3.43 Å)", "Br5": "2 Li at 2.51 Å (121° apart), 2 In at 3.18 and 3.30 Å and 1 Sn at 3.49 Å"}, "shortest_distances_of_other_pairs_Å": {"Li–In": 3.95, "Li–Sn": 3.96}, "lowest_mixture_of_other_formulas": [{"formula": "InBr3", "space_group": "C2/m", "share_of_atoms": 0.37, "formation_energy_eV_per_atom": -1.007, "structure_is_from": "the Materials Project"}, {"formula": "In7Br9", "space_group": "Pa-3", "share_of_atoms": 0.296, "formation_energy_eV_per_atom": -0.812, "structure_is_from": "the Materials Project"}, {"formula": "LiBr", "space_group": "Fm-3m", "share_of_atoms": 0.222, "formation_energy_eV_per_atom": -1.736, "structure_is_from": "the Materials Project"}, {"formula": "Sn", "share_of_atoms": 0.111}], "energy_above_that_mixture_meV_per_atom": 32}, "notes_on_the_results": {"notes": ["The crystal's relaxation moved far from the starting structure.", "Through its 4 Br, Li shares edges with 2 In and 2 Sn, and corners with 2 Li (Li–Br–Li 121°) and 5 In. Through its 8 Br, In1 shares faces with 3 In, edges with 2 Li, 1 In and 3 Sn, and corners with 1 Li, 6 In and 3 Sn. Through its 6 Br, In2 shares a face with 1 In, edges with 3 In and 2 Sn, and corners with 4 Li, 6 In (In–Br–In 122 to 174°) and 1 Sn. Through its 6 Br, Sn shares edges with 2 Li, 5 In and 2 Sn, and corners with 4 In.", "No moments survive from a start with parallel spins.", "The band gap is indirect, from the zone-boundary point k = (0, 1, 0) to Γ. The least direct gap lies at Γ. Here k is in the reciprocal axes of the conventional cell."], "on_the_method": {"known_error": "On compounds with a large volume per atom in our tests, it missed measured formation enthalpies by 0.06 eV per atom and volumes by 1.7% on average. Its competing phases and elements may have used any of our builds. Put on one zero, their energies agreed within 0.13 meV per atom in nine of ten, but about one magnetic run in fifty ended in another state."}}, "run_times": {"relaxation_and_ground_state": ["The learned potential PET-MAD, first guess at the structure, which DFT may not use (18 atoms): 10 s on 4 vCPUs (AMD EPYC).", "r²SCAN+rVV10 single point, 2 runs (18 atoms, 20 k-points): 17 s and 31 s (spin-polarised) on 4 vCPUs (Intel Xeon).", "r²SCAN+rVV10 relaxation, 2 runs (18 atoms): 18 s (80 k-points, 2 steps) and 1.7 min (20 k-points, 18 steps) on 16 vCPUs (Intel Xeon).", "r²SCAN+rVV10 single point with band energies (18 atoms, 20 k-points, bands at 48 k-points): 11 s on 16 vCPUs (AMD EPYC).", "r²SCAN+rVV10 single point with band energies (18 atoms, 20 k-points, bands at 8 k-points): 19 s on 4 vCPUs (Intel Xeon).", "r²SCAN+rVV10+SOC single point with band energies (18 atoms, 20 k-points, bands at 8 k-points): 14 s on 16 vCPUs (AMD EPYC).", "Together these used 44 vCPU-minutes."]}}